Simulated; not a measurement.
{"formula": "MnFe", "space_group": "Pmmn", "property": "electric field gradients and quadrupole couplings", "method": {"name": "r²SCAN", "program": "dft", "known_error": "In our tests on 74 crystals, none a known magnet or with a U, 83 quadrupole couplings lay typically 10% from the measured ones, but small ones can be far off, and in four salts with nearly degenerate d orbitals Fe's Mössbauer splittings were mostly 1.6 to 3 times too large."}, "notes": ["The gradients are for atoms at rest. Vzz is the tensor's principal value of largest size. A coupling is the size of eQVzz/h, for the isotope's tabulated quadrupole moment Q (Stone, IAEA, INDC(NDS)-0833, 2021).", "The gradients are those of the magnetic state, whose order, uneven filling of the orbitals or slight distortion can give a site a gradient or an asymmetry that the structure's symmetry forbids. Where it makes a site's atoms differ, the largest is given. An NQR line leaves out the hyperfine field of that order, which would split it.", "The remaining notes are on the crystal's structure and ground state.", "r²SCAN puts the magnetic metals Cr, Fe and Co too low in energy beside many of their compounds, so one that has been made can seem unstable, most of all where that element is among its competing phases.", "r²SCAN can give a metal moments that are too large, or that the real one lacks, and can choose the wrong order.", "r²SCAN's large moments on Mn made several metals' volumes over 5% too large in our tests."], "caution": "Some of these results are doubtful; see the notes after them.", "values": {"sites": {"Mn": {"Vzz_1e21_V_per_m2": -1.11, "asymmetry": 0.57, "Vzz_axis": "along c", "isotope": "55Mn", "quadrupole_coupling_size_MHz": 8.83, "highest_NQR_line_MHz": 2.51}, "Fe": {"Vzz_1e21_V_per_m2": 4.23, "asymmetry": 0.37}}}, "structure": {"origin_choice": 2, "cell": {"a": 3.023, "b": 3.972, "c": 4.189}, "sites": [["Mn", "2a", 0.25, 0.25, 0.0199], ["Fe", "2b", 0.25, 0.75, 0.4942]], "relaxed_in": "r²SCAN", "starting_structure": "a calculated one from the Open Quantum Materials Database"}, "ground_state": {"method": "r²SCAN", "program": "dft", "energy_above_hull_meV_per_atom": 48, "magnetic_order": "antiferromagnetic"}, "notes_on_the_results": {"notes": ["By Löwdin's projections, Mn's d orbitals hold 5.68 electrons, and dxy + dx²−y² − (dxz + dyz)/2 − dz² is −0.01, with z along the axis of Vzz. These counts move charge from anions to cations, so they compare only between sites with like neighbours, and to about 0.03 electron. A positive imbalance makes Vzz more positive, but uneven p orbitals, which aren't counted, often outweigh it.", "At Fe, a coarser mesh of k-points may change the gradient by up to a quarter, or by 0.04 × 10²¹ V/m² where it is small.", "The remaining notes are on the crystal's structure and ground state.", "The crystal's relaxation began in space group P-6m2 with 2 atoms in the primitive cell, and didn't keep that symmetry.", "Against the structure on which the magnetic orders were first compared, the lowest one's relaxation strains the crystal by up to 15.7% and shifts atoms by up to 0.40 Å."]}, "run_times": {"this_property": ["r²SCAN single point with electric field gradients, 2 runs (8 atoms, spin-polarised): 26 s (1,760 k-points) and 48 s (3,780 k-points) on 16 vCPUs (AMD EPYC).", "r²SCAN single point (8 atoms, 3,072 k-points, spin-polarised): 60 s on 16 vCPUs (AMD EPYC).", "Together these used 36 vCPU-minutes."]}}